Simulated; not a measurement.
{"formula": "Ta2WSe6", "space_group": "C2/m", "property": "plasma frequency and Fermi velocity", "method": {"name": "r²SCAN+rVV10", "program": "The DFT code and BoltzTraP2 26.3.1", "known_error": "In our tests on 28 metals, its plasma frequencies missed the measured ones by 13% in the median and were mostly too high, most of all in the magnets Fe and FeSn, at 1.7 and 2.6 times the measured."}, "notes": ["BoltzTraP2 interpolated the bands from 6202 irreducible k-points. The sums over the Fermi surface are at 300 K, without spin–orbit coupling. The plasma frequency is Drude's, unscreened. All electrons are taken to have one mean free path λ, which isn't calculated. Correlations that make electrons heavier are left out."], "structure": {"cell": {"a": 16.442, "b": 3.444, "c": 7.513, "beta": 111.42}, "sites": [["Ta", "4i", 0.3527, 0, 0.7094], ["W", "2a", 0, 0, 0], ["Se", "4i", 0.1679, 0, 0.0628], ["Se", "4i", 0.1738, 0, 0.5669], ["Se", "4i", 0.4907, 0, 0.2499]], "relaxed_in": "r²SCAN+rVV10", "starting_structure": "a calculated one from the Alexandria database"}, "values": {"plasma_frequency_eV": 1.71, "rms_fermi_velocity_1e5_m_per_s": 3.0, "resistivity_times_mean_free_path_1e-16_ohm_m2": 54.8, "lowest_plasma_frequency_eV": 0.9, "highest_plasma_frequency_eV": 2.48, "resistivity_times_mean_free_path_along_best_axis_1e-16_ohm_m2": 28.1, "resistivity_times_mean_free_path_along_worst_axis_1e-16_ohm_m2": 155}, "ground_state": {"method": "r²SCAN+rVV10", "program": "dft", "energy_above_hull_meV_per_atom": 61, "magnetic_order": "none"}, "notes_on_the_results": {"notes": ["The plasma frequency is 2.48 eV along b, 1.33 at 7° from the normal to the ab plane and 0.90 at 7° from a, with a root mean square of 1.71. On their own k-mesh, these sums have 0.27 states per eV and atom at the Fermi level.", "The resistivity times λ is 28.1 × 10⁻¹⁶ Ω m² along b, 78.8 at 7° from the normal to the ab plane and 155 at 7° from a, with a harmonic mean of 54.8."]}, "run_times": {"this_property": ["r²SCAN+rVV10 single point with band energies, 13 runs (9 atoms, 240 k-points): from 10 s (bands at 320 k-points) to 42 s (bands at 1,551 k-points) on 16 vCPUs (AMD EPYC), summing to 4.9 min.", "BoltzTraP2, band interpolation and Boltzmann transport, 4 runs (9 atoms, 5 bands): from 4 s (112 irreducible k-points) to 33 s (2,269 irreducible k-points) on 4 vCPUs (AMD EPYC), summing to 49 s.", "BoltzTraP2, band interpolation and Boltzmann transport (9 atoms, 5 bands, 6,202 irreducible k-points): 89 s on 32 vCPUs (AMD EPYC).", "Together these used 2.1 vCPU-hours."]}}